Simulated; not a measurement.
{"formula": "Zn2SnGeP4", "space_group": "I-4", "property": "effective masses", "method": {"name": "r²SCAN without spin–orbit coupling or phonons, as the bare bands' conductivity masses, averaged over each edge's carriers at 300 K", "program": "The DFT code and BoltzTraP2 26.3.1", "known_error": "In our tests against HSE06 with spin–orbit coupling, r²SCAN's mean masses were 8% off for the electrons of 12 semiconductors and 13% off for the holes of nine, which were mostly too light."}, "notes": ["A carrier's mass is the harmonic mean over directions.", "The distance to the next band is the least at one k-point, among the states within 0.1 eV of the edge.", "Spin–orbit coupling on its heavy atoms can change the masses markedly.", "Spin–orbit coupling splits a degenerate valence top, and can make the holes' density-of-states mass lighter.", "Coordinates of k are in the reciprocal axes of the conventional cell.", "The remaining notes are on the crystal's structure and ground state.", "The gap in r²SCAN is typically 20 to 30% too narrow, by our tests."], "values": {"electron_mass_mₑ": 0.28, "electron_masses_by_direction_mₑ": {"in the ab plane": 0.27, "along c": 0.3}, "electron_density_of_states_mass_mₑ": 0.44, "effective_density_of_conduction_states_at_300_K_per_cm3": 7.4e+18, "conduction_bottom_at": "zone-boundary point k = (0.5, 0.5, 0)", "distance_to_the_next_conduction_band_eV": 0.22, "hole_mass_mₑ": 0.41, "hole_masses_by_direction_mₑ": {"in the ab plane": 0.42, "along c": 0.4}, "hole_density_of_states_mass_mₑ": 1.4, "effective_density_of_valence_states_at_300_K_per_cm3": 4e+19, "valence_top_at": "Γ", "distance_to_the_next_valence_band_eV": 0.0}, "structure": {"cell": {"a": 5.548, "c": 11.037}, "sites": [["Zn", "2a", 0, 0, 0], ["Zn", "2c", 0, 0.5, 0.25], ["Sn", "2b", 0, 0, 0.5], ["Ge", "2d", 0, 0.5, 0.75], ["P", "8g", 0.2349, 0.2417, 0.8694]], "relaxed_in": "r²SCAN", "starting_structure": "a calculated one from the Open Quantum Materials Database"}, "ground_state": {"method": "r²SCAN", "program": "dft", "energy_above_hull_meV_per_atom": 7, "magnetic_order": "none"}, "notes_on_the_results": {"notes": ["Two bands meet at the valence top."]}, "run_times": {"this_property": ["r²SCAN single point with band energies, 2 runs (8 atoms, 4×4×4 k-mesh): 15 s (bands at 112 k-points) and 19 s (bands at 67 k-points) on 4 vCPUs.", "r²SCAN single point with band energies, 4 runs (8 atoms, 4×4×4 k-mesh): from 16 s to 27 s (both of those: bands at 320 k-points) on 16 vCPUs, summing to 83 s.", "BoltzTraP2, band interpolation and Boltzmann transport (8 atoms, 7 bands, 694 irreducible k-points): 31 s on 4 vCPUs (AMD EPYC).", "Together these used 26 vCPU-minutes."]}}